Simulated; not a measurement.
{"material": "amorphous SiO₂/largely crystalline HfO₂ with an oxide layer of 50% P and 50% Y", "family": "dipole layers between amorphous silica and largely crystalline hafnia", "design": {"dopant": "P", "codopant": "Y", "share": 50}, "added_cations_1e14_per_cm2": {"P": 3.63, "Y": 3.63}, "method": "Learned potentials made this structure. NEP89 quenched the two films, and PET-MAD relaxed them, and then, with every mass set to 25 u, melted the middle of the stack at 5000 K, held it at 3200 K for 4.5 ps, cooled it to 1400 K in 9 ps and then to 100 K, and relaxed it. r²SCAN at 500 eV (PAW, Γ point, dipole correction) then relaxed it for up to 12 steps, towards 0.12 eV/Å. Atoms tagged 0 stayed where the potentials put them, and those tagged 2 moved as one body. A threshold shift is the vacuum step of a blank, which is the same stack with a layer of HfO₂, less this stack's. In trials with P alone, no chain of bonds joined the silica to the hafnia in 3 of 16 cells. The shift of such a cell is that of two separate faces with the oxide between them, and not of a bonded gate stack.", "check_against_measurements": "This method missed its check: for six elements, differences between mean shifts were 0.32 V off, where 0.25 was allowed and predicting no change gives 0.44. That supports a large change's direction, and not its size. The other quantities are unchecked. No measured shift was compared for P. Measured with Y alone, in other stacks: −0.14 V for 0.1 nm of its oxide, and −0.22 V for 0.7 nm (Zheng et al., IEEE Transactions on Electron Devices, 2022).", "limits": "There is no silicon channel, gate metal or fixed charge, and the layer was put at the interface by hand. The potentials have no explicit long-range electrostatics. PET-MAD's energies favour large dipoles more than r²SCAN's do, so it probably exaggerates differences between layers. The slab's free faces can set its gap.", "note": "This is one small glass. Its step scatters by about 0.8 V from glass to glass, so only the mean of many is a prediction. A state's shares are as the DFT code divides it among the atoms, and another division would give other shares.", "caution": "Some of these results are doubtful; see the notes after them.", "zero_of_the_shifts": "The blank only adds HfO₂ to HfO₂, which should shift nothing, yet its vacuum step lies 0.26 ± 0.05 V from that of the stack with no layer, for an unknown cause. So the zero of these shifts is unsure by about that much, and those from the blank were mostly more negative than the measured ones.", "threshold_shift_of_all_cells_V": {"mean": -0.352, "standard_error": 0.103, "cells": 126, "mean_from_the_stack_with_no_layer": -0.091}, "r2SCAN": {"vacuum_step_hafnia_less_silica_eV": -1.118, "slab_gap_eV": 4.262, "highest_filled_state_shares": {"Si": 0.0, "O": 0.94, "Hf": 0.06, "Y": 0.0, "P": 0.0}, "lowest_empty_state_shares": {"Si": 0.0, "O": 0.38, "Hf": 0.61, "Y": 0.0, "P": 0.0}, "threshold_shift_V": -0.857, "largest_force_left_eV_per_angstrom": 0.111, "dopants": {"P": {"effective_coordination_number": 3.94, "oxygen_bond_angstrom": 1.536, "share_of_its_oxygens_on_Si": 0.31, "share_of_its_oxygens_on_Hf": 0.56}, "Y": {"effective_coordination_number": 5.29, "oxygen_bond_angstrom": 2.277, "share_of_its_oxygens_on_Si": 0.42, "share_of_its_oxygens_on_Hf": 0.58}}, "Si_O_Si_bridges": 42, "oxygens_on_one_Si": 13, "O_O_bonds": 0}, "structure_from_the_learned_potentials": {"cell_angstrom": [10.5, 10.5, 30.0], "elements": "Si Si O O O Si O Si Si O O Si O O Si O O O O O O Si O O Si Si Si Si O O O Si O O O O Si O Si O O O O O Si O O O Si O O Si O Si O O Si O O O Si O Si O O O O O Si O Si O O O O Hf O Hf O Hf O O Hf O Hf Hf O O Hf O O O Hf O Hf O Hf O O O Hf O Hf O Hf Hf O Hf O O O O O O O O O O O O Hf O O O O Hf Hf O O Hf O O O Hf Hf Hf O Hf O O Hf O O O O Y O P O O P Y O P O O O Y O O O O O P O Y O O", "tags": "011011000100011110110110101111011001110111111100100100111010000011000100212111112222122221121212211111221112212111212121221212121222212221112211111111111111111111111111", "positions_angstrom": [[5.265, 9.789, 6.318], [7.498, 5.796, 9.37], [9.8, 7.428, 12.477], [4.364, 3.748, 6.723], [8.635, 5.433, 10.469], [9.462, 7.387, 14.072], [2.082, 4.79, 7.374], [4.171, 7.804, 8.332], [0.012, 1.104, 7.045], [3.036, 10.014, 12.479], [4.382, 6.175, 8.051], [0.307, 8.926, 6.054], [2.952, 1.602, 7.528], [1.614, 8.589, 17.228], [10.379, 1.721, 13.101], [10.446, 8.365, 14.854], [6.939, 1.029, 11.605], [5.263, 8.869, 7.696], [7.829, 1.974, 9.437], [8.794, 1.793, 12.732], [6.665, 4.502, 8.844], [1.883, 10.467, 11.447], [1.806, 2.933, 9.26], [0.81, 10.486, 6.157], [8.108, 2.222, 11.102], [8.231, 9.89, 6.29], [9.898, 8.584, 11.338], [5.515, 7.823, 10.857], [9.632, 4.256, 16.719], [0.925, 1.17, 12.004], [0.596, 0.721, 8.543], [7.282, 10.01, 11.889], [1.297, 7.175, 19.255], [3.448, 6.298, 5.682], [4.139, 8.991, 5.392], [5.043, 7.706, 12.379], [3.56, 3.476, 13.842], [6.847, 3.35, 11.116], [2.056, 1.378, 8.861], [0.885, 9.198, 11.235], [9.395, 8.152, 9.88], [2.249, 2.947, 17.506], [6.409, 6.686, 10.165], [6.677, 9.937, 13.488], [9.926, 4.484, 10.413], [0.247, 3.268, 13.598], [1.498, 8.148, 5.262], [10.365, 4.466, 8.85], [8.573, 4.865, 15.643], [6.758, 9.815, 5.632], [2.825, 8.132, 7.473], [6.564, 3.019, 9.478], [8.307, 6.558, 8.143], [2.994, 7.885, 5.866], [4.193, 8.037, 9.921], [2.619, 0.491, 10.09], [1.147, 4.436, 12.872], [8.932, 0.849, 6.682], [0.126, 0.885, 14.474], [9.318, 9.075, 5.364], [3.603, 5.219, 6.943], [0.397, 2.699, 6.935], [4.455, 2.186, 7.33], [5.073, 0.924, 6.493], [0.508, 5.033, 11.528], [9.314, 5.864, 14.569], [5.297, 2.321, 8.729], [10.45, 8.149, 7.472], [1.056, 3.74, 8.043], [6.481, 9.13, 10.847], [9.045, 8.014, 8.301], [8.076, 9.159, 7.724], [2.075, 5.709, 24.678], [2.772, 2.612, 14.964], [9.071, 5.709, 24.674], [7.028, 0.962, 17.209], [10.473, 2.097, 19.573], [3.877, 5.651, 20.655], [7.58, 2.422, 19.882], [7.069, 0.625, 20.678], [9.064, 2.899, 24.734], [2.07, 0.458, 24.684], [0.322, 1.75, 24.312], [0.326, 0.497, 22.728], [0.058, 5.816, 20.634], [9.078, 9.588, 23.214], [9.076, 0.46, 24.686], [0.321, 3.223, 22.926], [3.823, 6.998, 24.31], [7.158, 4.69, 18.55], [3.141, 9.899, 15.268], [5.573, 8.148, 24.737], [8.604, 8.568, 19.326], [5.568, 0.458, 24.67], [1.17, 9.849, 15.494], [7.331, 0.491, 22.728], [2.074, 4.336, 23.206], [9.21, 4.418, 20.935], [1.996, 4.797, 21.027], [9.767, 7.756, 17.808], [5.701, 3.307, 19.528], [5.22, 1.659, 20.568], [9.068, 4.334, 23.208], [7.309, 5.745, 22.728], [0.519, 0.423, 20.586], [3.841, 0.065, 20.402], [7.73, 3.737, 14.906], [5.566, 4.338, 23.21], [2.075, 2.9, 24.735], [1.274, 0.734, 16.799], [2.073, 8.151, 24.736], [5.493, 2.1, 17.911], [2.084, 9.688, 21.082], [7.306, 10.188, 18.841], [7.328, 8.469, 22.925], [0.322, 4.6, 18.985], [5.568, 5.706, 24.688], [8.981, 10.126, 20.937], [3.811, 0.489, 22.723], [9.298, 7.34, 20.622], [5.574, 9.58, 23.207], [5.566, 2.899, 24.735], [8.625, 2.024, 17.397], [3.824, 8.465, 22.917], [7.236, 7.249, 18.597], [3.818, 1.749, 24.304], [1.884, 3.305, 19.354], [3.82, 3.213, 22.909], [5.553, 4.639, 21.082], [7.322, 6.998, 24.312], [0.326, 8.469, 22.915], [0.328, 5.746, 22.723], [7.316, 3.219, 22.915], [9.098, 3.448, 18.863], [0.326, 7.002, 24.306], [2.075, 9.586, 23.208], [3.827, 5.742, 22.726], [4.086, 8.878, 13.69], [2.337, 1.544, 20.26], [4.046, 7.319, 19.75], [7.319, 1.752, 24.306], [9.078, 8.148, 24.738], [3.808, 4.135, 19.288], [5.616, 9.717, 21.079], [2.658, 6.31, 16.295], [3.682, 1.29, 16.689], [0.159, 9.484, 19.115], [2.716, 6.047, 14.831], [2.589, 3.814, 12.563], [9.576, 2.995, 10.891], [0.646, 8.186, 18.337], [3.822, 7.855, 17.76], [5.612, 8.554, 15.192], [7.002, 9.056, 14.81], [7.71, 9.831, 15.892], [2.894, 7.371, 14.06], [8.859, 9.721, 11.888], [0.668, 2.678, 16.009], [5.327, 6.143, 17.497], [1.396, 5.459, 14.179], [7.885, 7.94, 14.242], [3.832, 5.035, 14.466], [7.605, 5.959, 16.468], [6.796, 6.023, 17.788], [4.9, 2.875, 13.33], [6.724, 2.15, 13.883], [3.931, 10.087, 18.448], [5.804, 1.143, 15.601]]}, "structure_after_r2SCAN": {"cell_angstrom": [10.5, 10.5, 30.0], "elements": "Si Si O O O Si O Si Si O O Si O O Si O O O O O O Si O O Si Si Si Si O O O Si O O O O Si O Si O O O O O Si O O O Si O O Si O Si O O Si O O O Si O Si O O O O O Si O Si O O O O Hf O Hf O Hf O O Hf O Hf Hf O O Hf O O O Hf O Hf O Hf O O O Hf O Hf O Hf Hf O Hf O O O O O O O O O O O O Hf O O O O Hf Hf O O Hf O O O Hf Hf Hf O Hf O O Hf O O O O Y O P O O P Y O P O O O Y O O O O O P O Y O O", "tags": "011011000100011110110110101111011001110111111100100100111010000011000100212111112222122221121212211111221112212111212121221212121222212221112211111111111111111111111111", "positions_angstrom": [[5.265, 9.789, 6.318], [7.496, 5.792, 9.354], [9.809, 7.389, 12.403], [4.364, 3.748, 6.723], [8.608, 5.411, 10.464], [9.424, 7.318, 13.98], [2.082, 4.79, 7.374], [4.171, 7.804, 8.332], [0.012, 1.104, 7.045], [3.015, 9.979, 12.49], [4.382, 6.175, 8.051], [0.307, 8.926, 6.054], [2.952, 1.602, 7.528], [1.494, 8.512, 17.158], [10.336, 1.641, 13.018], [10.43, 8.234, 14.8], [6.945, 0.966, 11.452], [5.263, 8.869, 7.696], [7.85, 2.01, 9.36], [8.752, 1.732, 12.649], [6.665, 4.502, 8.844], [1.897, 10.432, 11.417], [1.805, 2.931, 9.26], [0.81, 10.486, 6.157], [8.112, 2.184, 11.036], [8.231, 9.89, 6.29], [9.926, 8.566, 11.304], [5.526, 7.803, 10.826], [9.477, 4.224, 16.564], [0.904, 1.126, 11.93], [0.596, 0.721, 8.543], [7.315, 9.974, 11.814], [1.09, 7.181, 19.222], [3.448, 6.298, 5.682], [4.139, 8.991, 5.392], [5.085, 7.69, 12.351], [3.43, 3.292, 13.744], [6.843, 3.3, 11.106], [2.056, 1.378, 8.861], [0.92, 9.15, 11.186], [9.396, 8.138, 9.864], [2.07, 2.898, 17.341], [6.378, 6.648, 10.131], [6.704, 9.939, 13.397], [9.901, 4.468, 10.398], [0.16, 3.186, 13.548], [1.498, 8.148, 5.262], [10.365, 4.466, 8.85], [8.441, 4.832, 15.474], [6.758, 9.815, 5.632], [2.825, 8.132, 7.473], [6.566, 3.02, 9.459], [8.307, 6.558, 8.143], [2.994, 7.885, 5.866], [4.188, 8.046, 9.918], [2.64, 0.479, 10.074], [1.061, 4.37, 12.845], [8.932, 0.849, 6.682], [0.052, 0.757, 14.36], [9.318, 9.075, 5.364], [3.603, 5.219, 6.943], [0.397, 2.699, 6.935], [4.455, 2.186, 7.33], [5.073, 0.924, 6.493], [0.455, 5.025, 11.52], [9.224, 5.776, 14.386], [5.297, 2.321, 8.729], [10.45, 8.149, 7.472], [1.056, 3.74, 8.043], [6.541, 9.063, 10.782], [9.045, 8.014, 8.301], [8.076, 9.159, 7.724], [1.866, 5.748, 24.474], [2.621, 2.384, 14.806], [8.861, 5.748, 24.47], [6.918, 0.985, 17.053], [10.305, 2.118, 19.368], [3.675, 5.686, 20.44], [7.392, 2.418, 19.631], [6.87, 0.646, 20.475], [8.854, 2.938, 24.53], [1.86, 0.497, 24.48], [0.112, 1.789, 24.108], [0.116, 0.536, 22.524], [-0.153, 5.833, 20.454], [8.868, 9.627, 23.01], [8.866, 0.499, 24.482], [0.111, 3.262, 22.722], [3.613, 7.038, 24.106], [6.992, 4.706, 18.328], [3.097, 9.68, 15.293], [5.363, 8.188, 24.533], [8.425, 8.569, 19.148], [5.359, 0.497, 24.466], [1.109, 9.751, 15.417], [7.121, 0.53, 22.524], [1.864, 4.375, 23.003], [9.004, 4.425, 20.727], [1.801, 4.815, 20.838], [9.626, 7.697, 17.678], [5.515, 3.346, 19.314], [5.03, 1.701, 20.347], [8.858, 4.373, 23.004], [7.099, 5.784, 22.524], [0.328, 0.447, 20.39], [3.648, 0.111, 20.228], [7.566, 3.713, 14.765], [5.356, 4.378, 23.007], [1.866, 2.94, 24.531], [1.159, 0.625, 16.72], [1.863, 8.19, 24.532], [5.358, 2.138, 17.69], [1.884, 9.721, 20.881], [7.117, 10.19, 18.654], [7.118, 8.508, 22.721], [0.145, 4.627, 18.798], [5.358, 5.746, 24.485], [8.786, 10.146, 20.745], [3.601, 0.528, 22.519], [9.052, 7.342, 20.462], [5.364, 9.619, 23.003], [5.356, 2.938, 24.531], [8.57, 1.97, 17.183], [3.614, 8.504, 22.713], [7.066, 7.265, 18.372], [3.608, 1.788, 24.1], [1.704, 3.338, 19.174], [3.61, 3.252, 22.705], [5.345, 4.67, 20.873], [7.112, 7.037, 24.108], [0.116, 8.508, 22.711], [0.118, 5.785, 22.519], [7.106, 3.258, 22.712], [8.936, 3.461, 18.668], [0.116, 7.042, 24.102], [1.865, 9.626, 23.005], [3.617, 5.781, 22.522], [4.051, 8.772, 13.662], [2.144, 1.578, 20.089], [3.891, 7.331, 19.504], [7.109, 1.791, 24.102], [8.868, 8.188, 24.534], [3.622, 4.176, 19.072], [5.415, 9.758, 20.885], [2.59, 6.267, 16.219], [3.566, 1.249, 16.569], [-0.029, 9.478, 18.939], [2.678, 5.906, 14.78], [2.48, 3.736, 12.488], [9.578, 2.968, 10.861], [0.483, 8.148, 18.234], [3.755, 7.914, 17.524], [5.616, 8.543, 15.1], [7.002, 9.054, 14.709], [7.697, 9.834, 15.793], [2.961, 7.17, 13.939], [8.898, 9.706, 11.858], [0.468, 2.538, 15.936], [5.197, 6.155, 17.224], [1.327, 5.371, 14.154], [7.876, 7.931, 14.144], [3.724, 4.8, 14.491], [7.506, 5.975, 16.264], [6.655, 6.038, 17.555], [4.749, 2.711, 13.157], [6.614, 2.127, 13.716], [3.801, 10.134, 18.283], [5.716, 1.074, 15.424]]}, "notes_on_the_results": {"known_limit": "The melt's height was fixed by an assumed volume for each oxide, mostly near its crystal's, so the added thickness largely repeats that input, and says little about which volumes suit a glass. Also, the blank's own HfO₂ opens about two Si–O–Si bridges a cell, and leaves about four more oxygens on one Si, so a gain in bridges against the blank needn't mean that a layer makes any. "}, "run_times": ["melt and quench of 2 cells with the learned potential PET-MAD, 64 runs (168 atoms): 2,067 to 4,628 s each on 4 vCPUs (AMD EPYC, Intel Xeon).", "r²SCAN relaxation, 128 runs (168 atoms): 126 to 1,154 s each on 16 vCPUs (AMD EPYC, Intel Xeon).", "HSE06 single point, 4 runs (168 atoms): 426 to 1,003 s each on 16 vCPUs (AMD EPYC, Intel Xeon)."]}